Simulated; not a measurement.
{"formula": "NiV4S8", "space_group": "P6_3/mmc", "property": "band gap", "method": {"name": "HSE06, without phonons or spin–orbit coupling", "program": "dft", "known_error": "In our tests on 44 magnetic insulators of 3d metals, HSE06 missed the measured gap, mostly an edge of absorption, by 0.7 eV on average, and was usually too wide."}, "notes": ["Whether the gap is direct is judged in the zone of the magnetic cell, which is twice as large as the crystal's primitive cell and folds its bands.", "HSE06 can open a false gap in a magnetic chalcogenide, pnictide or intermetallic compound of V, Cr, Fe, Co or Ni that is really a metal, or make a real gap far too wide: in one of our tests three times the measured one.", "The remaining notes are on the crystal's structure and ground state.", "r²SCAN can give a metal moments that are too large, or that the real one lacks, and can choose the wrong order."], "caution": "The crystal's structure or ground state is in some doubt; see the notes after the results.", "values": {"band_gap_eV": 0.82, "gap_type": "indirect", "least_direct_gap_eV": 1.02}, "structure": {"cell": {"a": 6.41, "c": 11.897}, "sites": [["Ni", "2a", 0, 0, 0], ["V", "2b", 0, 0, 0.25], ["V", "6h", 0.4964, 0.9928, 0.25], ["S", "4f", "1/3", "2/3", 0.1259], ["S", "12k", 0.1663, 0.3326, 0.6267]], "relaxed_in": "r²SCAN", "starting_structure": "a guess, made by putting other elements into another crystal's structure, and relaxing or resizing it with learned potentials"}, "ground_state": {"method": "r²SCAN", "program": "dft", "energy_above_hull_meV_per_atom": 39, "band_gap_eV": 0.0, "magnetic_order": "antiferromagnetic", "kind_of_order_is_decided_in_this_method": false}, "notes_on_the_results": {"notes": ["The structure was relaxed as a metal's, since r²SCAN leaves it no gap.", "The remaining notes are on the crystal's structure and ground state.", "Another structure of this formula, one from the Materials Project in space group C2/m, lies 17 meV per atom below the crystal.", "The magnetic order is undecided, since the lowest states are too close to rank with confidence.", "In its magnetic order, a distortion shifts atoms by up to 0.04 Å, which is averaged out in the structure that is given.", "The ground state's bands, in r²SCAN, touch or overlap only slightly, and that functional can close a real gap."]}, "run_times": {"this_property": ["HSE06 single point with band energies, 2 runs (52 atoms, 8 k-points, bands at 6 k-points, spin-polarised): 2.9 to 3.5 min each on 32 vCPUs (Intel Xeon).", "PBEsol+U single point, 4 runs (52 atoms, 4 k-points, spin-polarised): 3.0 to 6.2 min each on 4 vCPUs (Intel Xeon), summing to 16 min.", "PBEsol+U search for the lowest filling of the orbitals (52 atoms, 4 k-points, spin-polarised, light settings): 17 min on 16 vCPUs (Intel Xeon).", "PBEsol+U single point, 2 runs (52 atoms, 4 k-points, spin-polarised): 39 s to 4.4 min each on 4 vCPUs (Intel Xeon).", "PBEsol+U single point, with its SCF unconverged (52 atoms, 4 k-points, spin-polarised): 8.3 min on 4 vCPUs (Intel Xeon).", "Together these used 9.8 vCPU-hours."]}}